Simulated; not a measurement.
{"formula": "TiVMoO6", "space_group": "P4_2nm", "property": "infrared spectrum", "method": {"name": "r²SCAN+U (U = 1.4 eV on Ti, 1 eV on V and 2.7 eV on Mo), from the harmonic vibrations at Γ and the Born charges, with those charges from Berry phases, and with the electronic permittivity in HSE06", "program": "dft", "known_error": "In our tests of r²SCAN on 200 measured infrared and Raman lines of 41 crystals, half of the frequencies were within 1.6% and nine in ten within 7%, soft ones worst, but no intensity was compared with a measurement; none of those tests was on a magnet."}, "notes": ["In our tests HSE06's electronic permittivity was 5% below the measured one in MnO, and 7 to 25% below PBEsol+U's in four oxides.", "By symmetry, the optical modes are 3B1 + 9B2, seen in Raman spectra alone; 8A1 + 14E, seen in both Raman and infrared spectra; and 3A2, seen in neither.", "Only a few kinds of bond are examined in naming a mode's motion, so it may also stretch others.", "The lines are at their harmonic, transverse frequencies, and a negative one is imaginary. Stability away from Γ wasn't calculated. Intensities are areas, averaged over directions and for a mole of the formula as it's written. A relative one has the largest as 100, and is null where symmetry forbids the line. Brackets give the direction of the field that is absorbed. Only the main shares of the kinetic energy are given.", "The remaining notes are on the crystal's structure and ground state.", "The gap in r²SCAN+U may be too narrow, but a U on Mo or W can also open a gap in a crystal that is really a metal.", "r²SCAN+U can choose the wrong magnetic order, or give one to a crystal that really has none."], "caution": "Some of these results are doubtful; see the notes after them.", "structure": {"cell": {"a": 4.593, "c": 9.11}, "sites": [["Ti", "2a", 0, 0, 0], ["V", "2a", 0, 0, 0.3391], ["Mo", "2a", 0, 0, 0.6692], ["O", "4c", 0.1965, 0.1965, 0.8437], ["O", "4c", 0.2014, 0.2014, 0.5073], ["O", "4c", 0.2053, 0.2053, 0.1731]], "relaxed_in": "r²SCAN+U (U = 1.4 eV on Ti, 1 eV on V and 2.7 eV on Mo)", "starting_structure": "a calculated one from the Alexandria database"}, "values": {"infrared_active_lines": 22, "strongest_line_cm-1": null, "as_calculated_for_the_unstable_structure": {"strongest_line_cm-1": null, "its_intensity_km_per_mol": null, "total_intensity_km_per_mol": 21162, "highest_polar_longitudinal_frequency_cm-1": 860, "lines": [{"frequency_cm-1": -247, "symmetry": "E (⊥ c)", "relative_intensity": 100, "raman_active": true, "kinetic_energy": "O 70%, Mo 18%", "motion": "stretches Mo–O"}, {"frequency_cm-1": 115, "symmetry": "E (⊥ c)", "relative_intensity": 0, "raman_active": true, "kinetic_energy": "Mo 48%, Ti 35%, O 16%"}, {"frequency_cm-1": 150, "symmetry": "B1", "relative_intensity": null, "raman_active": true, "kinetic_energy": "O 100%"}, {"frequency_cm-1": 161, "symmetry": "E (⊥ c)", "relative_intensity": 0, "raman_active": true, "kinetic_energy": "V 51%, Mo 21%"}, {"frequency_cm-1": 172, "symmetry": "B2", "relative_intensity": null, "raman_active": true, "kinetic_energy": "Mo 53%, Ti 22%, V 15%"}, {"frequency_cm-1": 220, "symmetry": "A2", "relative_intensity": null, "raman_active": false, "kinetic_energy": "O 100%"}, {"frequency_cm-1": 231, "symmetry": "A1 (∥ c)", "relative_intensity": 58, "raman_active": true, "kinetic_energy": "O 54%, Ti 32%", "motion": "stretches Ti–O"}, {"frequency_cm-1": 249, "symmetry": "E (⊥ c)", "relative_intensity": 61, "raman_active": true, "kinetic_energy": "O 50%, Ti 36%"}, {"frequency_cm-1": 250, "symmetry": "A2", "relative_intensity": null, "raman_active": false, "kinetic_energy": "O 100%"}, {"frequency_cm-1": 275, "symmetry": "E (⊥ c)", "relative_intensity": 10, "raman_active": true, "kinetic_energy": "O 42%, Mo 41%, V 16%"}, {"frequency_cm-1": 282, "symmetry": "B2", "relative_intensity": null, "raman_active": true, "kinetic_energy": "V 37%, O 26%, Mo 26%"}, {"frequency_cm-1": 294, "symmetry": "E (⊥ c)", "relative_intensity": 2, "raman_active": true, "kinetic_energy": "O 62%, Ti 27%"}, {"frequency_cm-1": 301, "symmetry": "B2", "relative_intensity": null, "raman_active": true, "kinetic_energy": "Ti 43%, V 30%, O 25%"}, {"frequency_cm-1": 321, "symmetry": "E (⊥ c)", "relative_intensity": 2, "raman_active": true, "kinetic_energy": "V 48%, O 39%"}, {"frequency_cm-1": 328, "symmetry": "A1 (∥ c)", "relative_intensity": 1, "raman_active": true, "kinetic_energy": "Mo 47%, Ti 27%, V 24%"}, {"frequency_cm-1": 354, "symmetry": "A1 (∥ c)", "relative_intensity": 9, "raman_active": true, "kinetic_energy": "V 54%, O 23%, Ti 21%"}, {"frequency_cm-1": 355, "symmetry": "E (⊥ c)", "relative_intensity": 5, "raman_active": true, "kinetic_energy": "O 85%"}, {"frequency_cm-1": 364, "symmetry": "B1", "relative_intensity": null, "raman_active": true, "kinetic_energy": "O 100%"}, {"frequency_cm-1": 369, "symmetry": "E (⊥ c)", "relative_intensity": 6, "raman_active": true, "kinetic_energy": "O 30%, V 26%, Ti 26%"}, {"frequency_cm-1": 379, "symmetry": "B1", "relative_intensity": null, "raman_active": true, "kinetic_energy": "O 100%"}, {"frequency_cm-1": 379, "symmetry": "E (⊥ c)", "relative_intensity": 6, "raman_active": true, "kinetic_energy": "O 91%"}, {"frequency_cm-1": 418, "symmetry": "B2", "relative_intensity": null, "raman_active": true, "kinetic_energy": "O 86%", "motion": "stretches Ti–O"}, {"frequency_cm-1": 426, "symmetry": "A2", "relative_intensity": null, "raman_active": false, "kinetic_energy": "O 100%"}, {"frequency_cm-1": 433, "symmetry": "E (⊥ c)", "relative_intensity": 0, "raman_active": true, "kinetic_energy": "O 93%", "motion": "stretches Mo–O"}, {"frequency_cm-1": 477, "symmetry": "E (⊥ c)", "relative_intensity": 45, "raman_active": true, "kinetic_energy": "O 94%", "motion": "stretches Mo–O"}, {"frequency_cm-1": 479, "symmetry": "A1 (∥ c)", "relative_intensity": 10, "raman_active": true, "kinetic_energy": "O 95%"}, {"frequency_cm-1": 500, "symmetry": "B2", "relative_intensity": null, "raman_active": true, "kinetic_energy": "O 92%"}, {"frequency_cm-1": 504, "symmetry": "A1 (∥ c)", "relative_intensity": 6, "raman_active": true, "kinetic_energy": "O 98%"}, {"frequency_cm-1": 539, "symmetry": "E (⊥ c)", "relative_intensity": 13, "raman_active": true, "kinetic_energy": "O 89%", "motion": "stretches Ti–O"}, {"frequency_cm-1": 560, "symmetry": "E (⊥ c)", "relative_intensity": 36, "raman_active": true, "kinetic_energy": "O 93%", "motion": "stretches Mo–O and Ti–O"}, {"frequency_cm-1": 570, "symmetry": "B2", "relative_intensity": null, "raman_active": true, "kinetic_energy": "O 96%", "motion": "stretches Mo–O"}, {"frequency_cm-1": 590, "symmetry": "A1 (∥ c)", "relative_intensity": 2, "raman_active": true, "kinetic_energy": "O 97%", "motion": "stretches Mo–O"}, {"frequency_cm-1": 630, "symmetry": "B2", "relative_intensity": null, "raman_active": true, "kinetic_energy": "O 88%", "motion": "stretches Mo–O"}, {"frequency_cm-1": 679, "symmetry": "A1 (∥ c)", "relative_intensity": 2, "raman_active": true, "kinetic_energy": "O 99%"}, {"frequency_cm-1": 699, "symmetry": "B2", "relative_intensity": null, "raman_active": true, "kinetic_energy": "O 78%, Ti 16%", "motion": "stretches Ti–O"}, {"frequency_cm-1": 758, "symmetry": "A1 (∥ c)", "relative_intensity": 0, "raman_active": true, "kinetic_energy": "O 99%", "motion": "stretches Mo–O and Ti–O"}, {"frequency_cm-1": 790, "symmetry": "B2", "relative_intensity": null, "raman_active": true, "kinetic_energy": "O 98%", "motion": "stretches Mo–O and Ti–O"}]}}, "ground_state": {"method": "r²SCAN+U", "program": "dft", "energy_above_hull_meV_per_atom": 29, "magnetic_order": "antiferromagnetic"}, "notes_on_the_results": {"notes": ["The mode at 247i cm⁻¹ would give the strongest line if its frequency were real. No line or strength counts as a value, since the structure is unstable.", "The Born charges, as means over directions and each element's atoms, are 6.20 for Ti, 3.72 for V, 8.92 for Mo and −3.14 for O. A line's dipole needn't follow from the mean Born charges, since their principal values run from 2.65 to 5.20 for V, from 6.56 to 12.75 for Mo and from −7.61 to −1.18 for O.", "An imaginary frequency means that in r²SCAN+U the crystal would distort along that vibration. Moving the atoms along the vibration at 247i cm⁻¹ would lower the space group to Cm or Pc, or further, depending on how its components are combined."]}, "run_times": {"this_property": ["r²SCAN+U finite-difference Γ-point phonons with their ground state (18 atoms, 192 k-points, spin-polarised): 12 min on 16 vCPUs (AMD EPYC).", "r²SCAN+U single point with Berry-phase polarisation, 22 runs (18 atoms, 256 k-points, spin-polarised): 14 to 93 s each on 16 vCPUs, summing to 16 min.", "HSE06 single point (18 atoms, 75 k-points, spin-polarised): 4.0 min on 16 vCPUs (AMD EPYC).", "HSE06 DFPT permittivity and Born charges with their ground state (18 atoms, 75 k-points, further k-points of its own for the field's response, spin-polarised): 4.4 min on 32 vCPUs (AMD EPYC).", "Together these used 11 vCPU-hours."]}}